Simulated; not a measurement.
{"formula": "K2TlCdCl5", "space_group": "Immm", "property": "Bader charges", "method": {"name": "r²SCAN+rVV10, with Bader's analysis of the density", "program": "our DFT code", "known_error": "In our tests on over 100 crystals, our DFT code's and VASP's mean charges of an element differed by 0.01 e in the median, and by about 0.3 e at most, in perchlorates, where our DFT code's match a calculation with all the electrons."}, "notes": ["Sites are numbered by element in the order of the structure's list, and are given only where an element's atoms differ by 0.05 e or more.", "A Bader charge is not an oxidation state: in a salt it's usually smaller, and in an alloy it also counts how the atoms share the space.", "Our own script averages the atoms' charges, and gives any maximum of the density on a bond between two like atoms of a non-metal or metalloid to those atoms.", "The values leave out spin–orbit coupling.", "The remaining notes are on the crystal's structure and ground state.", "Without spin–orbit coupling, the gap in r²SCAN+rVV10 of a halide of Tl or Pb is typically about 10% too narrow.", "With spin–orbit coupling a gap in r²SCAN+rVV10 is usually too narrow, so it needn't be nearer the real one than the gap without."], "values": {"mean_charges_e": {"K": 0.86, "Tl": 0.81, "Cd": 1.21, "Cl": -0.75}, "charges_of_unlike_sites_e": {"Cl1": -0.7, "Cl2": -0.76}, "mean_basin_volumes_Å3": {"K": 21.4, "Tl": 35.6, "Cd": 14.9, "Cl": 32.9}}, "structure": {"cell": {"a": 5.004, "b": 7.23, "c": 14.8}, "sites": [["K", "4i", 0, 0, 0.2948], ["Tl", "2b", 0, 0.5, 0.5], ["Cd", "2d", 0.5, 0, 0.5], ["Cl", "2c", 0.5, 0.5, 0], ["Cl", "8l", 0, 0.2477, 0.1278]], "relaxed_in": "r²SCAN+rVV10", "starting_structure": "a calculated one from the Alexandria database"}, "ground_state": {"method": "r²SCAN+rVV10", "program": "our DFT code", "energy_above_hull_meV_per_atom": 57, "magnetic_order": "none"}, "notes_on_the_results": {"notes": ["The basins leave out 4% of the cell, where the density is under 0.001 electrons per bohr³."]}, "run_times": {"this_property": ["Our DFT code, r²SCAN+rVV10 single point with Bader charges (9 atoms, 135 k-points): 25 s on 4 vCPUs (Intel Xeon)."]}}